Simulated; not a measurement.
{"formula": "Zn2MnTaO6", "space_group": "P1", "property": "altermagnetism and spin splitting", "method": {"name": "r²SCAN+U (U = 1.7 eV on Mn)", "program": "dft", "known_error": "Its classing of a given order agreed with a second analysis for all 137 antiferromagnets in our tests, so it is as sure as the calculated order and structure."}, "notes": ["These values belong to the calculated collinear order, which may well not be the real one, and another order would have others.", "The values leave out spin–orbit coupling.", "The remaining notes are on the crystal's structure and ground state.", "In our tests on oxides, the gap in r²SCAN with a U missed measured ones by 0.5 eV on average, and was about as often too wide as too narrow.", "r²SCAN+U can choose the wrong magnetic order, or give one to a crystal that really has none."], "values": {"is_altermagnet": false, "largest_spin_moment_within_a_sphere_μB": 3.33}, "structure": {"cell": {"a": 5.063, "b": 5.193, "c": 5.382, "alpha": 63.14, "beta": 89.75, "gamma": 61.9}, "sites": [["Zn", "1a", 0, 0, 0], ["Zn", "1a", 0.499, 0.017, 0.459], ["Mn", "1a", 0.7733, 0.4603, 0.3181], ["Ta", "1a", 0.2698, 0.4644, 0.8115], ["O", "1a", 0.0275, 0.5798, 0.0883], ["O", "1a", 0.1905, 0.9177, 0.6325], ["O", "1a", 0.3734, 0.9916, 0.0978], ["O", "1a", 0.5442, 0.3076, 0.587], ["O", "1a", 0.6637, 0.2978, 0.1038], ["O", "1a", 0.8992, 0.5745, 0.58]], "relaxed_in": "r²SCAN+U (U = 1.7 eV on Mn)", "starting_structure": "a calculated one from the Alexandria database"}, "ground_state": {"method": "r²SCAN+U", "program": "dft", "energy_above_hull_meV_per_atom": 56, "magnetic_order": "antiferromagnetic"}, "notes_on_the_results": {"notes": ["In the calculated order, spins are parallel out to 5.06 Å, and opposed in all of the Mn–Mn pairs at 5.19 Å and in all at 5.28 Å. The real crystal's pattern can be another.", "It isn't an altermagnet, since a translation takes one spin's atoms to the other's, which makes the two spins' bands the same at every k-point. None of the orders that were searched is one."]}}